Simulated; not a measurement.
{"formula": "C16H6O8Pb2", "space_group": "C2/m", "property": "point defect", "of": {"defect": "N on O's site", "site": ["O", "8j", 0.2047, 0.1908, 0.7917]}, "method": {"name": "HSE06 supercell at one k-point, with the atoms held where r²SCAN+rVV10 left them after a search in PBEsol, and corrected for its size", "program": "VASP 6.6.1, with our DFT code for the band gap and the permittivities, and pydefect 0.10.1 for the correction"}, "notes": ["Charges from +1 to −1 were calculated, in a supercell of 96 atoms whose images lie 9.5 Å apart. There, at one mean-value k-point, away from Γ, VASP relaxed twelve defect structures with PBEsol, and then, with r²SCAN+rVV10, the best at each charge that the defect held. A relaxation stops, often at its first step in the second functional, once it is predicted to gain under 4 meV more in the first or 8 meV in the second, and that gain is counted. One that runs out of steps may have up to 50 meV left. The size correction (after Kumagai and Oba) uses a static permittivity of 5.8 to 9.5 by axis. Of two sites it is on the one that is lowest at a charge of −1, by 0.23 eV in PBEsol. Its other charges were started only there, and on another site its levels may differ.", "Only the nearest neighbours are listed, so longer bonds may be left out.", "In such a compound of Pb, HSE06's gap may be too wide as well as too narrow, and the levels' depths err with it.", "The remaining notes are on the crystal's structure and ground state.", "The gap in r²SCAN+rVV10 is typically 20 to 30% too narrow, by our tests."], "values": {"host_band_gap_eV": 3.25, "stable_charges": [0, -1], "transition_levels": [{"charges": "0/-1", "above_valence_band_eV": 1.46, "below_conduction_band_eV": 1.79}]}, "structure": {"cell": {"a": 9.13, "b": 18.686, "c": 4.608, "beta": 117.89}, "sites": [["Pb", "4g", 0, 0.2254, 0], ["H", "4i", 0.113, 0, 0.396], ["H", "8j", 0.0911, 0.3847, 0.7246], ["C", "4i", 0.1986, 0, 0.6556], ["C", "4i", 0.4344, 0, 0.3263], ["C", "8j", 0.1305, 0.4361, 0.8449], ["C", "8j", 0.1889, 0.1323, 0.6407], ["C", "8j", 0.2466, 0.4358, 0.1757], ["O", "8j", 0.1202, 0.1274, 0.3308], ["O", "8j", 0.2047, 0.1908, 0.7917]], "relaxed_in": "r²SCAN+rVV10", "starting_structure": "a measured one from the Crystallography Open Database"}, "ground_state": {"method": "r²SCAN+rVV10", "program": "our DFT code", "energy_above_hull_meV_per_atom": 172, "magnetic_order": "none"}, "notes_on_the_results": {"notes": ["VASP then ran HSE06 on two of the defect's structures and on the perfect cell, with the atoms held. Those are the states that were stable in r²SCAN or might become so, and the hybrid hasn't tested any other charge. The valence-band top is the perfect cell's highest level, moved by r²SCAN's step from its k-point to the true top, and the gap of 3.3 eV is HSE06's by our DFT code. These values leave out spin–orbit coupling, which hardly changes the ground state's gap.", "As the Fermi level rises through the gap, the defect's charge goes from 0 to −1. (0/−1) lies 1.46 eV above the valence-band top and 1.79 eV below the conduction-band bottom. No positive state was found to be stable in the gap.", "Counting from the valence-band top, the study from r²SCAN+rVV10's energies, in the same gap, has (0/−1) at 1.44 eV.", "At a charge of −1, it has 1 C at 1.31 Å, where O had 1 C at 1.27 Å, and lies 0.3 Å off the site. At a charge of 0, with one unpaired electron and 78% of the atoms' spin on one N, it has 1 C at 1.31 Å, where O had 1 C at 1.27 Å."], "on_the_method": {"known_error": "Only two deep acceptors' levels were checked, which were 0.06 and 0.13 eV deeper than measured."}}, "run_times": {"this_property": ["Our DFT code, r²SCAN single point (32 atoms, 36 k-points): 16 s on 4 vCPUs (AMD EPYC).", "Our DFT code, r²SCAN single point (32 atoms, 120 k-points): 10 s on 16 vCPUs (AMD EPYC).", "Our DFT code, r²SCAN single point with band energies, 3 runs (32 atoms, 36 k-points): from 9 s (bands at 33 k-points) to 14 s (bands at 99 k-points) on 16 vCPUs (AMD EPYC), summing to 32 s.", "Our DFT code, HSE06 single point with band energies (32 atoms, 36 k-points, bands at 1 k-point): 2.1 min on 16 vCPUs (AMD EPYC).", "Our DFT code, r²SCAN single point with band energies (32 atoms, 63 k-points, bands at 4 k-points): 6 s on 16 vCPUs (AMD EPYC).", "Our DFT code, r²SCAN DFPT Γ-point phonons, permittivity and Born charges with their ground state (32 atoms, 54 k-points, further k-points of its own for the field's response): 73 s on 16 vCPUs (AMD EPYC).", "pydefect, finite-size charge corrections, 12 runs: 2 to 3 s each on 4 vCPUs, summing to 27 s.", "Its runs, timed or not, include those on the perfect crystal, and the semilocal search for the defect's structures."]}}